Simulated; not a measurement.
{"formula": "AlF3", "space_group": "R-3c", "property": "Raman spectrum", "method": {"name": "harmonic modes at Γ, from force constants, Born charges and Raman tensors by perturbation theory in r²SCAN, with Placzek's formula for a powder's areas at 532 nm and 300 K, off resonance", "program": "The DFT code, with our own scripts for the modes, their symmetries and their areas", "known_error": "In our tests on 40 insulators, half of 110 measured Raman lines were met within 1.4%, and nine in ten within 7%; the line of largest area was the one that is measured strongest in 8 of 10 crystals (whose spectra we took from memory), and no efficiency was set against a measured one."}, "notes": ["Strongest means of largest area. Widths aren't calculated, and a narrow line may stand taller.", "The remaining notes are on the crystal's structure and ground state.", "The gap of a halide in r²SCAN is typically 25 to 35% too narrow, by our tests."], "values": {"lines_allowed_by_symmetry": 4, "strongest_line_cm-1": 188, "strongest_line_percent_of_area": 93, "strongest_line_efficiency_1e-9_per_cm_per_sr": 13, "total_efficiency_1e-9_per_cm_per_sr": 14, "lines": [{"frequency_cm-1": 120, "symmetry": "Eg", "area_percent_of_strongest": 6, "kinetic_energy_and_motion": "F 100%"}, {"frequency_cm-1": 188, "symmetry": "A1g", "area_percent_of_strongest": 100, "kinetic_energy_and_motion": "F 100%"}], "other_lines_cm-1": [382, 480], "optical_modes_by_where_symmetry_allows_them": {"Raman": "A1g + 3Eg", "infrared": "2A2u + 4Eu", "neither Raman nor infrared": "2A1u + 2A2g"}, "mean_electronic_permittivity": 1.93}, "structure": {"cell": {"a": 4.883, "c": 12.482}, "sites": [["Al", "6b", 0, 0, 0], ["F", "18e", 0.4134, 0, 0.25]], "relaxed_in": "r²SCAN", "starting_structure": "a measured one from the Crystallography Open Database"}, "ground_state": {"method": "r²SCAN", "program": "dft", "energy_above_hull_meV_per_atom": 0, "magnetic_order": "none"}, "notes_on_the_results": {"notes": ["Of the 4 lines, 2 are described in full. What is described has about 98% of the area, and takes in every line that has 3% of the strongest one's area or more.", "A separate calculation of its harmonic spectrum, by frozen waves, found no imaginary mode at its own wavevectors."]}, "run_times": {"this_property": ["r²SCAN DFPT Γ-point phonons, permittivity and Born charges with their ground state (8 atoms, 5×5×5 k-mesh): 19 s on 16 vCPUs (AMD EPYC).", "r²SCAN DFPT Raman tensors and χ⁽²⁾ with their ground state (8 atoms, 4×4×4 k-mesh): 68 s on 16 vCPUs (AMD EPYC).", "Together these used 23 vCPU-minutes."]}}